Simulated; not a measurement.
{"formula": "Cu3Au", "space_group": "Pm-3m", "property": "the elastic constants, and the bulk, shear and Young's moduli, in a hybrid", "method": {"name": "small strains in a hybrid, starting from the crystal as relaxed in PBE0", "program": "dft", "run_in": "PBE0", "in_general": "The crystal is strained slightly along each independent direction, in the hybrid that relaxed it and its own magnetic order. Each cell's atoms are relaxed on a coarse k-mesh, and r²SCAN's change of stress on a fine one corrects for that, except in a magnetic or correlated insulator, or where a strain nearly closes r²SCAN's gap. The moduli are Hill's means at 0 K. The DFT code relaxes the crystal and each strained cell's atoms, and gives the stresses. Our own scripts combine them and fit the constants.", "caveats": ["Those differ slightly, which adds to the error of any difference between the runs, and can by itself fail a check."]}, "caution": "Some of these results are doubtful; see the notes after them.", "values": {"bulk_modulus_in_GPa": 137, "shear_modulus_in_GPa": null, "Young's_modulus_in_GPa": null}, "structure": {"cell": {"a": 3.77}, "sites": [["Cu", "3c", 0, 0.5, 0.5], ["Au", "1a", 0, 0, 0]], "relaxed_in": "PBE0", "starting_structure": "a measured one from the Crystallography Open Database"}, "notes_on_the_results": {"notes": ["There are no reliable elastic constants in PBE0. The stiffness against some strain depends too strongly on the k-mesh. With 686 k-points on the coarse mesh in place of 500, the bulk and shear moduli are 137 and 49.5 GPa, and single strains' stiffnesses move by up to 87%.", "A linear fit to the stresses all the same gives, in GPa, C₁₁ = 159, C₁₂ = 126, C₄₄ = 68.7 (atoms relaxed under strains of about 2%). Hill's mean of those gives a bulk modulus of 137 GPa and a shear modulus of 39.1 GPa. These numbers may be far off, and don't count as results.", "Of them, the bulk modulus does hold on both meshes."], "on_the_method": {"caveats": ["There are no reliable elastic constants in PBE0. The stiffness against some strain depends too strongly on the k-mesh. With 686 k-points on the coarse mesh in place of 500, the bulk and shear moduli are 137 and 49.5 GPa, and single strains' stiffnesses move by up to 87%."]}}, "run_times": {"this_calculation": ["r²SCAN relaxation in a fixed cell for the elastic constants, 3 runs (4 atoms, 20×20×20 k-mesh, 1 step): 8 to 43 s each on 16 vCPUs, summing to 82 s.", "PBE0 relaxation in a fixed cell for the elastic constants, 2 runs (4 atoms, 500 k-points, 1 step): 39 s to 2.4 min each on 16 vCPUs.", "r²SCAN single point for the elastic constants, 4 runs (4 atoms): from 5 s (500 k-points) to 6 s (686 k-points) on 4 vCPUs (AMD EPYC), summing to 22 s.", "r²SCAN single point for the elastic constants, 2 runs (4 atoms, 20×20×20 k-mesh): 13 to 25 s each on 16 vCPUs.", "PBE0 single point for the elastic constants, 2 runs (4 atoms, 686 k-points): 66 to 80 s each on 16 vCPUs.", "Together these used 2.0 vCPU-hours."]}}